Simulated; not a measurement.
{"series": "CH3N(CH3)CH2CHN(CH3)CH3* → CH3N(CH3)CH2CHN(CH2)CH3* + H*, on the clean faces of conductors", "what_changes": "the face", "about": "These values are gathered from the members' own records, and the series may have further members that aren't given here. A pair of members is compared in the methods that have both. The methods disagree on it if two put it in opposite orders, each by more than any stated margin, and it's otherwise too close to tell if one is within that margin. Signs are counted likewise. A percentage is null where the mean size is within the margin. Agreement between methods doesn't show that they're right.", "quantities": [{"quantity": "the reaction's energy, in eV", "methods_and_checks": ["Plane-wave PAW DFT. rev-vdW-DF2 made the structures and vibrations, from starts that learned potentials proposed, and r²SCAN+rVV10, optB88-vdW and RPBE are single points on those structures. optB88-vdW is close kin to rev-vdW-DF2, so their agreement shows little, and RPBE has no dispersion, so it binds large fragments too weakly. A star marks what is adsorbed. Each fragment is alone in its cell on a clean face, where a film that grows is crowded and rough. Energies are electronic, with no zero-point energy unless they say so. Against 9 binding energies of H, O and small molecules on Ru, Rh and Ir, derived from measurements, the mean absolute error was 0.33 eV (29% of the mean size) in rev-vdW-DF2, 0.49 (43%) in r²SCAN+rVV10, 0.33 (29%) in optB88-vdW and 0.29 (25%) in RPBE. In rev-vdW-DF2, all of them were too strong. RPBE's error is mostly that of NH₃ and two alkanes, which it binds too weakly or not at all. In rev-vdW-DF2, 7 differences between them of over 0.2 eV (0.61 on average) were 25% off, and 100% had the right sign. So rev-vdW-DF2 missed our pass mark (0.2 eV and 25%, with differences under 50% off and 85% right in sign). Trends between faces are barely tested. No measured case had a halogen, a precursor or a large ligand, or was on Mo or a compound."], "members": [{"member": "CoAl(110)", "rev-vdW-DF2": -0.5, "r²SCAN+rVV10": -0.52, "optB88-vdW": -0.48, "RPBE": -0.41}, {"member": "NiSi₂(111)", "rev-vdW-DF2": 0.22, "r²SCAN+rVV10": 0.16, "optB88-vdW": 0.17, "RPBE": 0.14}], "agreement": {"margin": 0.05, "all methods but RPBE": {"on_each_member's_sign": {"agree": 2, "disagree": 0}, "on_each_pair's_order": {"agree": 1, "disagree": 0}}, "all methods": {"on_each_member's_sign": {"agree": 2, "disagree": 0}, "on_each_pair's_order": {"agree": 1, "disagree": 0}}, "r²SCAN+rVV10 against rev-vdW-DF2": {"on_each_member's_sign": {"agree": 2, "disagree": 0}, "on_each_pair's_order": {"agree": 1, "disagree": 0}, "mean_difference": -0.04, "mean_absolute_difference_as_percent_of_the_mean_size": 11.1, "mean_absolute_difference_in_changes_between_members_as_percent_of_their_mean_size": 5.6}, "optB88-vdW against rev-vdW-DF2": {"on_each_member's_sign": {"agree": 2, "disagree": 0}, "on_each_pair's_order": {"agree": 1, "disagree": 0}, "mean_difference": -0.015, "mean_absolute_difference_as_percent_of_the_mean_size": 9.7, "mean_absolute_difference_in_changes_between_members_as_percent_of_their_mean_size": 9.7}, "RPBE against rev-vdW-DF2": {"on_each_member's_sign": {"agree": 2, "disagree": 0}, "on_each_pair's_order": {"agree": 1, "disagree": 0}, "mean_difference": 0.005, "mean_absolute_difference_as_percent_of_the_mean_size": 23.6, "mean_absolute_difference_in_changes_between_members_as_percent_of_their_mean_size": 23.6}}}, {"quantity": "the barrier, as the rise from the reactants to the highest of them, the top and the products, in eV", "methods_and_checks": ["Plane-wave PAW DFT. rev-vdW-DF2 made the structures and vibrations, from starts that learned potentials proposed, and r²SCAN+rVV10, optB88-vdW and RPBE are single points on those structures. optB88-vdW is close kin to rev-vdW-DF2, so their agreement shows little, and RPBE has no dispersion, so it binds large fragments too weakly. A star marks what is adsorbed. Each fragment is alone in its cell on a clean face, where a film that grows is crowded and rough. Energies are electronic, with no zero-point energy unless they say so. Against 15 barriers of small molecules on Ru, Rh, Ir and NiAl, derived from measurements (three are those of functionals that match molecular beams, one of them RPBE), the mean absolute error was 0.41 eV (46% of the mean size) in rev-vdW-DF2, 0.50 (55%) in r²SCAN+rVV10, 0.35 (39%) in optB88-vdW and 0.16 (18%) in RPBE. On average rev-vdW-DF2 put the 7 from the gas 0.56 eV (77%) too low, the 5 splittings on the surface 0.29 eV (31%) too low and the 3 recombinations 0.28 eV (22%) too high. In rev-vdW-DF2, 29 differences between them of over 0.2 eV (0.87 on average) were 58% off, and 86% had the right sign. So rev-vdW-DF2 missed our pass mark (0.2 eV and 25%, with differences under 50% off and 85% right in sign). RPBE met it. Trends between faces are barely tested. No measured case had a halogen, a precursor or a large ligand, or was on Mo or a silicide."], "members": [{"member": "CoAl(110)", "rev-vdW-DF2": 0.45, "r²SCAN+rVV10": 0.43, "optB88-vdW": 0.49, "RPBE": 0.53}, {"member": "NiSi₂(111)", "rev-vdW-DF2": 1.05, "r²SCAN+rVV10": 1.09, "optB88-vdW": 1.07, "RPBE": 1.11}], "agreement": {"margin": 0.05, "all methods but RPBE": {"on_each_member's_sign": {"agree": 2, "disagree": 0}, "on_each_pair's_order": {"agree": 1, "disagree": 0}}, "all methods": {"on_each_member's_sign": {"agree": 2, "disagree": 0}, "on_each_pair's_order": {"agree": 1, "disagree": 0}}, "r²SCAN+rVV10 against rev-vdW-DF2": {"on_each_member's_sign": {"agree": 2, "disagree": 0}, "on_each_pair's_order": {"agree": 1, "disagree": 0}, "mean_difference": 0.01, "mean_absolute_difference_as_percent_of_the_mean_size": 4.0, "mean_absolute_difference_in_changes_between_members_as_percent_of_their_mean_size": 10.0}, "optB88-vdW against rev-vdW-DF2": {"on_each_member's_sign": {"agree": 2, "disagree": 0}, "on_each_pair's_order": {"agree": 1, "disagree": 0}, "mean_difference": 0.03, "mean_absolute_difference_as_percent_of_the_mean_size": 4.0, "mean_absolute_difference_in_changes_between_members_as_percent_of_their_mean_size": 3.3}, "RPBE against rev-vdW-DF2": {"on_each_member's_sign": {"agree": 2, "disagree": 0}, "on_each_pair's_order": {"agree": 1, "disagree": 0}, "mean_difference": 0.07, "mean_absolute_difference_as_percent_of_the_mean_size": 9.3, "mean_absolute_difference_in_changes_between_members_as_percent_of_their_mean_size": 3.3}}}]}